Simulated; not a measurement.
{"material": "amorphous SiO₂/largely crystalline HfO₂ with an oxide layer of 50% Sc and 50% Zr", "family": "dipole layers between amorphous silica and largely crystalline hafnia", "design": {"dopant": "Sc", "codopant": "Zr", "share": 50}, "added_cations_1e14_per_cm2": {"Sc": 3.63, "Zr": 3.63}, "method": "Learned potentials made this structure. NEP89 quenched the two films, and PET-MAD relaxed them, and then, with every mass set to 25 u, melted the middle of the stack at 5000 K, held it at 3200 K for 4.5 ps, cooled it to 1400 K in 9 ps and then to 100 K, and relaxed it. r²SCAN at 500 eV (PAW, Γ point, dipole correction) then relaxed it for up to 12 steps, towards 0.12 eV/Å. Atoms tagged 0 stayed where the potentials put them, and those tagged 2 moved as one body. The undoped stacks' and crystalline oxides' values were calculated beforehand in the DFT code, with the same PAW files. A threshold shift is the vacuum step of a blank, which is the same stack with a layer of HfO₂, less this stack's.", "check_against_measurements": "This method missed its check: for six elements, differences between mean shifts were 0.32 V off, where 0.25 was allowed and predicting no change gives 0.44. That supports a large change's direction, and not its size. The other quantities are unchecked. Measured with Sc alone, in other stacks: −0.05 V for a whole film of its oxide, with fixed charge taken out (Adachi et al., ECS Transactions 11(4), 157, 2007). No measured shift was compared for Zr.", "limits": "There is no silicon channel, gate metal or fixed charge, and the layer was put at the interface by hand. The potentials have no explicit long-range electrostatics. PET-MAD's energies favour large dipoles more than r²SCAN's do, so it probably exaggerates differences between layers. The slab's free faces can set its gap. The melt's height is fixed by an assumed volume for each oxide, which the added thickness mostly repeats.", "note": "This is one small glass. Its step scatters from glass to glass by 0.6 to 1.2 V, depending on the layer, so only the mean of many is a prediction. A state's shares are as the DFT code divides it among the atoms, and another division would give other shares.", "zero_of_the_shifts": "The blank only adds HfO₂ to HfO₂, which should shift nothing, yet its vacuum step lies 0.26 ± 0.05 V from that of the stack with no layer, for an unknown cause. So the zero of these shifts is unsure by about that much, and those from the blank were mostly more negative than the measured ones. This layer's mean shift is negative from the blank and positive from the stack with no layer, so the calculation doesn't show which way it moves a threshold.", "threshold_shift_of_all_cells_V": {"mean": -0.01, "standard_error": 0.059, "cells": 127, "mean_from_the_stack_with_no_layer": 0.251}, "r2SCAN": {"vacuum_step_hafnia_less_silica_eV": -0.761, "slab_gap_eV": 4.524, "highest_filled_state_shares": {"O": 0.95, "Si": 0.0, "Hf": 0.04, "Sc": 0.0, "Zr": 0.0}, "lowest_empty_state_shares": {"O": 0.36, "Si": 0.01, "Hf": 0.14, "Sc": 0.06, "Zr": 0.42}, "threshold_shift_V": -1.135, "largest_force_left_eV_per_angstrom": 0.118, "dopants": {"Sc": {"effective_coordination_number": 5.41, "oxygen_bond_angstrom": 2.101, "share_of_its_oxygens_on_Si": 0.32, "share_of_its_oxygens_on_Hf": 0.58}, "Zr": {"effective_coordination_number": 4.65, "oxygen_bond_angstrom": 2.032, "share_of_its_oxygens_on_Si": 0.41, "share_of_its_oxygens_on_Hf": 0.53}}, "Si_O_Si_bridges": 43, "oxygens_on_one_Si": 10, "O_O_bonds": 0}, "structure_from_the_learned_potentials": {"cell_angstrom": [10.5, 10.5, 29.0], "elements": "O O O O Si Si O Si Si Si Si O O Si O O O O Si O O O Si O O O Si Si O Si Si Si Si O O O O Si O O O Si O Si O O O O Si O O O O O O Si Si O Si O O O O O Si O O O O Si O O Hf O O O O O O O O O O O O O O Hf O Hf O Hf O O Hf O O O O O Hf Hf O Hf O O O O O Hf O Hf Hf Hf O Hf O Hf O Hf O O O O O O Hf Hf Hf O Hf O O O Hf Hf Hf O O O O Hf Hf O O O O O O Sc O Zr Zr O O Sc O Zr O O O Zr Sc O Sc O", "tags": "1110011010111111010010010010010001010111011110111000001101001110101001011121111211222112221122121211212122222221122212121212111222121121211211121111111111111111111111", "positions_angstrom": [[1.095, 2.372, 9.11], [2.761, 7.357, 14.989], [9.566, 7.699, 14.377], [1.158, 9.436, 7.29], [10.282, 9.322, 8.096], [8.336, 6.505, 11.501], [1.729, 2.798, 16.147], [3.871, 9.848, 6.604], [1.611, 4.028, 12.674], [7.702, 5.45, 6.555], [3.725, 0.262, 9.503], [5.094, 6.982, 11.344], [1.782, 4.024, 11.07], [2.216, 8.939, 14.947], [6.258, 9.216, 12.352], [0.168, 3.401, 13.029], [6.388, 6.367, 6.356], [2.65, 3.112, 13.512], [8.786, 3.986, 8.948], [4.925, 8.612, 6.434], [10.245, 4.582, 9.331], [4.45, 1.598, 8.925], [5.206, 7.167, 7.117], [10.039, 1.415, 10.963], [5.641, 7.363, 8.682], [8.546, 9.056, 5.516], [5.871, 7.679, 12.622], [4.771, 2.083, 7.412], [7.656, 3.997, 5.821], [1.241, 3.971, 9.535], [1.164, 9.407, 5.678], [3.706, 4.853, 8.012], [9.131, 0.048, 5.919], [4.826, 5.055, 9.292], [3.899, 6.18, 7.076], [8.13, 3.166, 10.18], [9.299, 10.493, 7.548], [9.161, 3.941, 13.0], [7.411, 0.671, 10.975], [9.321, 7.763, 11.393], [9.624, 7.906, 7.635], [0.776, 0.965, 9.948], [5.441, 7.384, 14.145], [8.46, 1.892, 11.148], [4.848, 10.147, 10.482], [0.422, 7.996, 5.27], [2.328, 0.552, 10.324], [7.257, 6.147, 10.339], [5.675, 6.333, 9.928], [3.931, 3.467, 7.18], [6.352, 2.299, 7.28], [4.395, 0.877, 6.369], [0.125, 0.099, 5.212], [2.744, 9.601, 5.419], [5.985, 6.132, 16.36], [2.911, 3.217, 15.161], [9.46, 7.758, 6.0], [3.173, 4.841, 15.34], [7.792, 2.586, 6.626], [8.871, 6.288, 5.78], [9.079, 5.131, 11.903], [8.25, 2.617, 12.631], [1.468, 9.173, 13.532], [8.246, 1.367, 5.637], [5.956, 0.128, 11.58], [8.867, 2.793, 7.838], [1.692, 5.552, 13.274], [2.251, 5.004, 8.711], [7.91, 5.144, 8.161], [2.062, 5.903, 14.83], [3.472, 9.816, 8.192], [0.181, 9.96, 9.543], [9.84, 4.269, 16.331], [0.61, 7.602, 18.07], [1.439, 9.488, 23.785], [5.981, 9.41, 16.46], [8.741, 9.471, 16.433], [6.723, 1.335, 15.306], [5.623, 5.956, 19.811], [6.682, 5.99, 23.788], [8.405, 9.489, 20.075], [9.493, 2.398, 15.88], [1.754, 7.738, 21.968], [9.497, 9.493, 23.735], [9.493, 5.997, 23.742], [5.882, 0.953, 18.031], [8.402, 2.532, 20.174], [5.534, 0.74, 23.356], [4.284, 4.248, 21.775], [8.126, 5.994, 22.266], [8.39, 0.849, 18.15], [4.559, 7.766, 19.657], [4.284, 0.741, 21.77], [7.009, 4.242, 21.972], [7.043, 5.951, 18.239], [7.008, 0.742, 21.972], [3.125, 6.093, 20.131], [4.24, 6.0, 23.733], [8.372, 5.923, 20.018], [0.572, 4.402, 18.0], [5.538, 4.242, 23.36], [4.473, 0.753, 19.636], [7.008, 7.742, 21.974], [4.547, 4.196, 19.649], [1.757, 0.74, 21.968], [9.536, 0.742, 21.782], [9.496, 2.492, 23.737], [6.683, 9.492, 23.788], [1.754, 4.244, 21.962], [2.872, 9.49, 22.252], [4.241, 9.493, 23.725], [9.843, 0.737, 19.611], [1.83, 9.522, 18.274], [0.291, 0.74, 23.363], [9.535, 4.244, 21.783], [5.533, 7.741, 23.36], [4.261, 2.334, 15.349], [0.292, 4.241, 23.363], [8.48, 7.752, 18.166], [0.289, 7.739, 23.366], [3.113, 9.471, 20.018], [1.438, 5.987, 23.786], [0.435, 9.435, 19.798], [1.438, 2.494, 23.779], [5.674, 2.458, 20.031], [0.391, 2.528, 19.773], [7.129, 2.486, 18.617], [2.874, 5.992, 22.254], [8.124, 9.492, 22.264], [4.241, 2.493, 23.724], [9.807, 4.238, 19.699], [6.682, 2.492, 23.784], [6.164, 4.391, 13.947], [3.127, 4.322, 18.232], [8.126, 2.492, 22.262], [9.765, 7.718, 19.733], [2.873, 2.493, 22.25], [3.139, 2.403, 20.02], [8.566, 4.013, 18.016], [9.536, 7.739, 21.782], [0.464, 5.968, 19.973], [1.93, 5.958, 18.52], [7.148, 9.507, 18.23], [4.283, 7.74, 21.772], [1.149, 9.102, 16.171], [0.751, 0.706, 18.095], [5.387, 1.276, 12.514], [7.33, 6.864, 12.771], [0.742, 5.861, 15.79], [1.849, 2.509, 18.246], [3.606, 9.651, 15.351], [9.792, 7.764, 16.397], [10.044, 8.904, 12.981], [6.026, 4.127, 18.15], [3.332, 0.544, 17.894], [4.818, 0.542, 16.298], [5.99, 7.718, 18.198], [7.054, 5.866, 14.73], [9.162, 10.496, 13.673], [8.576, 5.987, 16.41], [5.679, 9.565, 19.75], [8.601, 0.718, 15.452], [5.801, 2.487, 13.972], [8.809, 4.577, 14.426], [4.825, 7.826, 16.183], [3.29, 7.664, 17.952]]}, "structure_after_r2SCAN": {"cell_angstrom": [10.5, 10.5, 29.0], "elements": "O O O O Si Si O Si Si Si Si O O Si O O O O Si O O O Si O O O Si Si O Si Si Si Si O O O O Si O O O Si O Si O O O O Si O O O O O O Si Si O Si O O O O O Si O O O O Si O O Hf O O O O O O O O O O O O O O Hf O Hf O Hf O O Hf O O O O O Hf Hf O Hf O O O O O Hf O Hf Hf Hf O Hf O Hf O Hf O O O O O O Hf Hf Hf O Hf O O O Hf Hf Hf O O O O Hf Hf O O O O O O Sc O Zr Zr O O Sc O Zr O O O Zr Sc O Sc O", "tags": "1110011010111111010010010010010001010111011110111000001101001110101001011121111211222112221122121211212122222221122212121212111222121121211211121111111111111111111111", "positions_angstrom": [[1.082, 2.365, 9.091], [2.566, 7.238, 14.977], [9.358, 7.544, 14.335], [1.158, 9.436, 7.29], [10.282, 9.322, 8.096], [8.234, 6.427, 11.504], [1.554, 2.634, 16.091], [3.871, 9.848, 6.604], [1.506, 3.951, 12.661], [7.702, 5.45, 6.555], [3.717, 0.261, 9.499], [5.005, 6.973, 11.303], [1.74, 3.992, 11.067], [1.989, 8.812, 14.911], [6.22, 9.162, 12.335], [0.067, 3.304, 12.986], [6.388, 6.367, 6.356], [2.546, 3.031, 13.489], [8.786, 3.986, 8.948], [4.925, 8.612, 6.434], [10.241, 4.579, 9.331], [4.45, 1.598, 8.925], [5.206, 7.167, 7.117], [9.999, 1.396, 10.916], [5.641, 7.363, 8.682], [8.546, 9.056, 5.516], [5.769, 7.639, 12.601], [4.771, 2.083, 7.412], [7.656, 3.997, 5.821], [1.236, 3.962, 9.524], [1.164, 9.407, 5.678], [3.706, 4.853, 8.012], [9.131, 0.048, 5.919], [4.803, 5.039, 9.277], [3.899, 6.18, 7.076], [8.102, 3.143, 10.151], [9.299, 10.493, 7.548], [9.061, 3.848, 12.969], [7.378, 0.608, 10.907], [9.208, 7.682, 11.35], [9.624, 7.906, 7.635], [0.76, 0.956, 9.935], [5.283, 7.321, 14.095], [8.412, 1.844, 11.096], [4.83, 10.106, 10.453], [0.422, 7.996, 5.27], [2.316, 0.552, 10.309], [7.178, 6.062, 10.336], [5.623, 6.32, 9.917], [3.931, 3.467, 7.18], [6.352, 2.299, 7.28], [4.395, 0.877, 6.369], [0.125, 0.099, 5.212], [2.744, 9.601, 5.419], [5.767, 5.998, 16.285], [2.746, 3.099, 15.149], [9.46, 7.758, 6.0], [2.98, 4.725, 15.356], [7.792, 2.586, 6.626], [8.871, 6.288, 5.78], [8.99, 5.064, 11.9], [8.166, 2.531, 12.578], [1.272, 9.037, 13.482], [8.246, 1.367, 5.637], [5.938, 0.072, 11.55], [8.867, 2.793, 7.838], [1.514, 5.459, 13.292], [2.251, 5.004, 8.711], [7.91, 5.144, 8.161], [1.867, 5.782, 14.852], [3.472, 9.816, 8.192], [0.179, 9.94, 9.544], [9.591, 4.116, 16.306], [0.319, 7.453, 18.044], [1.092, 9.3, 23.72], [5.717, 9.26, 16.413], [8.492, 9.28, 16.381], [6.524, 1.239, 15.342], [5.304, 5.785, 19.757], [6.335, 5.801, 23.723], [8.072, 9.328, 20.01], [9.312, 2.255, 15.849], [1.407, 7.549, 21.903], [9.15, 9.304, 23.67], [9.146, 5.809, 23.677], [5.587, 0.762, 18.008], [8.07, 2.342, 20.101], [5.187, 0.552, 23.291], [3.937, 4.059, 21.71], [7.779, 5.805, 22.201], [8.104, 0.684, 18.04], [4.224, 7.589, 19.599], [3.937, 0.552, 21.705], [6.663, 4.054, 21.907], [6.729, 5.791, 18.21], [6.662, 0.553, 21.907], [2.797, 5.922, 20.067], [3.893, 5.812, 23.668], [8.044, 5.735, 19.954], [0.294, 4.196, 17.965], [5.191, 4.053, 23.294], [4.161, 0.577, 19.584], [6.661, 7.554, 21.909], [4.235, 4.019, 19.594], [1.41, 0.552, 21.903], [9.189, 0.553, 21.717], [9.149, 2.303, 23.672], [6.336, 9.304, 23.723], [1.408, 4.056, 21.897], [2.525, 9.301, 22.187], [3.894, 9.304, 23.66], [9.525, 0.566, 19.551], [1.523, 9.355, 18.234], [-0.056, 0.551, 23.298], [9.188, 4.056, 21.718], [5.187, 7.553, 23.295], [4.108, 2.242, 15.344], [-0.055, 4.052, 23.298], [8.166, 7.581, 18.121], [-0.058, 7.55, 23.301], [2.784, 9.286, 19.962], [1.091, 5.798, 23.721], [0.104, 9.269, 19.753], [1.092, 2.305, 23.714], [5.36, 2.287, 19.964], [0.073, 2.346, 19.729], [6.813, 2.317, 18.539], [2.528, 5.803, 22.19], [7.777, 9.303, 22.199], [3.894, 2.304, 23.659], [9.489, 4.052, 19.643], [6.336, 2.303, 23.718], [6.008, 4.305, 13.898], [2.832, 4.152, 18.182], [7.779, 2.303, 22.197], [9.453, 7.544, 19.681], [2.526, 2.305, 22.185], [2.814, 2.215, 19.949], [8.268, 3.833, 17.94], [9.19, 7.55, 21.717], [0.138, 5.784, 19.901], [1.619, 5.782, 18.452], [6.829, 9.326, 18.211], [3.936, 7.552, 21.707], [0.913, 8.946, 16.126], [0.448, 0.533, 18.047], [5.365, 1.219, 12.476], [7.206, 6.787, 12.75], [0.562, 5.731, 15.828], [1.55, 2.328, 18.198], [3.366, 9.547, 15.282], [9.539, 7.611, 16.363], [9.848, 8.805, 12.984], [5.72, 3.968, 18.094], [3.044, 0.348, 17.837], [4.559, 0.399, 16.256], [5.668, 7.55, 18.147], [6.891, 5.777, 14.683], [8.977, 10.386, 13.711], [8.357, 5.844, 16.369], [5.351, 9.38, 19.708], [8.383, 0.579, 15.5], [5.651, 2.399, 13.982], [8.651, 4.459, 14.387], [4.576, 7.668, 16.136], [2.99, 7.485, 17.886]]}, "run_times": ["melt and quench of 2 cells with the learned potential PET-MAD, 64 runs (166 atoms): 2,042 to 5,586 s each on 4 vCPUs (AMD EPYC, Intel Xeon).", "r²SCAN relaxation, 128 runs (166 atoms): 121 to 901 s each on 16 vCPUs (AMD EPYC, Intel Xeon).", "HSE06 single point, 4 runs (166 atoms): 577 to 1,641 s each on 16 vCPUs (AMD EPYC, Intel Xeon)."]}